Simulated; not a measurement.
{"formula": "Y5Pt2Bi", "space_group": "I4/mcm", "property": "relaxed structure and formation energy", "method": {"name": "r²SCAN", "program": "our DFT code", "known_error": "On alloys and other crystals with few anions or none in our tests, it missed measured formation enthalpies by 0.05 eV per atom and volumes by 1.5% on average. Its competing phases and elements may have used any of our builds. Put on one zero, their energies agreed within 0.13 meV per atom in nine of ten, but about one magnetic run in fifty ended in another state."}, "notes": ["A learned potential took the relaxation's first steps, and DFT finished it. No distortion of lower symmetry was looked for, except any that an order of spins or orbitals brings, so the crystal may be unstable against one.", "The values with spin–orbit coupling rest on a further run, with no atom moved. All the others leave it out. In our tests on six compounds, our DFT code and VASP differed by 0.01 eV per atom on average in the coupling's effect on the formation energy.", "The hull is built from a list of measured and predicted phases of these elements, in the same method. Most of those were relaxed by a learned potential and then loosely by DFT, which in a few left the potential's cell as it was.", "In our tests the cohesive energies of 22 transition metals missed by 0.4 eV per atom on average, and a compound carries its elements' errors in proportion.", "Without spin–orbit coupling, which lowers free atoms of Tl, Pb, Bi and Po, the cohesive energy is too high.", "The states at the Fermi level are averaged over about 0.1 eV.", "A label such as Y1 counts that element's sites, in the structure's order.", "The formation energy is relative to hcp Y (ferromagnetic in r²SCAN, unlike the real metal; the moments lower that metal by about 40 meV per Y atom), fcc Pt and rhombohedral Bi.", "Our list of phases has no other structure of this formula, so none was compared.", "The relaxed crystal is itself among the listed phases, one from the Materials Project."], "structure": {"cell": {"a": 7.843, "c": 13.654}, "sites": [["Y", "4c", 0, 0, 0], ["Y", "16l", 0.1555, 0.6555, 0.1361], ["Pt", "8h", 0.3609, 0.8609, 0], ["Bi", "4a", 0, 0, 0.25]], "relaxed_in": "r²SCAN", "before_relaxation": {"source": "a calculated one from the Materials Project", "space_group": "I4/mcm", "cell": {"a": 7.808, "c": 13.803}, "sites": [["Y", "4c", 0, 0, 0], ["Y", "16l", 0.1558, 0.6558, 0.1362], ["Pt", "8h", 0.3605, 0.8605, 0], ["Bi", "4a", 0, 0, 0.25]]}}, "values": {"formation_energy_eV_per_atom": -1.025, "energy_above_hull_meV_per_atom": 8, "cohesive_energy_eV_per_atom": 5.31, "band_gap_eV": 0.0, "states_at_fermi_level_per_eV_per_atom": 0.8, "unenhanced_sommerfeld_coefficient_mJ_per_K2_per_mol_of_atoms": 1.9, "density_g_per_cm3": 8.25, "volume_Å3_per_atom": 26.24, "magnetic_order": "none", "formation_energy_with_spin_orbit_eV_per_atom": -1.013, "band_gap_with_spin_orbit_eV": 0.0, "states_at_fermi_level_with_spin_orbit_per_eV_per_atom": 0.82, "dimensions_of_bonding": 3, "is_polar": false, "nearest_neighbours_Å": {"Y–Pt": 2.94, "Y–Bi": 3.35}, "neighbours": {"Y1": "4 Pt at 3.03 Å, 2 Bi at 3.41 Å and 8 Y at 3.50 Å", "Y2": "3 Pt (1 at 2.94 and 2 at 2.97 Å), 2 Bi at 3.35 Å and 5 Y at 3.45 to 3.75 Å", "Pt": "8 Y (2 at 2.94, 4 at 2.97 and 2 at 3.03 Å) and 1 Pt at 3.09 Å", "Bi": "10 Y (8 at 3.35 and 2 at 3.41 Å)"}, "lowest_mixture_of_other_formulas": [{"formula": "Y5Pt3", "space_group": "P4/ncc", "share_of_atoms": 0.5, "formation_energy_eV_per_atom": -1.088, "structure_is_from": "Alexandria"}, {"formula": "Y5PtBi2", "space_group": "Pnma", "share_of_atoms": 0.5, "formation_energy_eV_per_atom": -0.979, "structure_is_by_analogy": true}], "energy_above_that_mixture_meV_per_atom": 8}, "notes_on_the_results": {"notes": ["No lower state came from starting with parallel or opposed spins."]}, "run_times": {"relaxation_and_ground_state": ["The learned potential PET-MAD, first guess at the structure, which DFT may not use (16 atoms): 16 s on 4 vCPUs (AMD EPYC).", "Our DFT code, r²SCAN single point, 6 runs (16 atoms): from 9 s (75 k-points, light settings) to 33 s (75 k-points, spin-polarised, light settings) on 4 vCPUs, summing to 2.4 min.", "Our DFT code, r²SCAN single point, 6 runs: from 8 s (16 atoms, 75 k-points, spin-polarised, light settings) to 37 s (32 atoms, 64 k-points, spin-polarised, light settings) on 16 vCPUs (AMD EPYC), summing to 1.9 min.", "Our DFT code, r²SCAN relaxation (16 atoms, 5×5×5 k-mesh, 6 steps): 32 s on 4 vCPUs (Intel Xeon 6975P-C).", "Our DFT code, r²SCAN single point with band energies (16 atoms, 5×5×5 k-mesh, bands at 70 k-points): 47 s on 4 vCPUs (AMD EPYC).", "Our DFT code, r²SCAN single point with density of states (16 atoms, 75 k-points, 600-point k-mesh for the density of states): 11 s on 16 vCPUs (AMD EPYC).", "Our DFT code, r²SCAN+SOC single point with density of states (16 atoms, 75 k-points, 600-point k-mesh for the density of states): 40 s on 16 vCPUs (Intel Xeon).", "Together these used 59 vCPU-minutes."]}}